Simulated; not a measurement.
{"formula": "C10H10Cu3N4O12", "space_group": "P2_1/c", "property": "effective masses", "method": {"name": "r²SCAN+rVV10 without spin–orbit coupling or phonons, as the bare bands' conductivity masses, averaged over each edge's carriers at 300 K", "program": "The DFT code and BoltzTraP2 26.3.1"}, "notes": ["A carrier's mass is the harmonic mean over directions.", "The distance to the next band is the least at one k-point, among the states within 0.1 eV of the edge.", "A density-of-states mass is that of one band with both spins which would hold as many carriers.", "The moments are held in their order, which a real crystal may have lost at 300 K. Another order, even of nearly the same energy, can halve or double a heavy mass.", "Coordinates of k are in the reciprocal axes of the conventional cell.", "The remaining notes are on the crystal's structure and ground state.", "r²SCAN binds monovalent Cu in oxides too weakly against divalent Cu and the metal, by about 0.1 eV for each Cu atom in our test against measurement. So it makes Cu₂O unstable against CuO and Cu, though the real one is stable.", "Without a U, the gap in r²SCAN+rVV10 of a compound with moments on an open d shell can be several times too narrow.", "r²SCAN+rVV10 can choose the wrong magnetic order, or give one to a crystal that really has none."], "caution": "Some of these results are doubtful; see the notes after them.", "values": {"electron_mass_mₑ": 14, "electron_masses_by_direction_mₑ": {"along b": 11, "along a": 15, "normal to the ab plane": 21}, "electron_mass_within_layers_mₑ": 13, "electron_density_of_states_mass_mₑ": 4.7, "effective_density_of_conduction_states_at_300_K_per_cm3": 2.6e+20, "conduction_bottom_at": "zone-boundary point k = (0.5, 0, 0)", "distance_to_the_next_conduction_band_of_its_spin_eV": 0.0, "distance_to_the_conduction_bottom_of_the_other_spin_eV": 0.36, "hole_mass_mₑ": 19, "hole_masses_by_direction_mₑ": {"along b": 11, "normal to the bc plane": 29, "along c": 33}, "hole_mass_within_layers_mₑ": 16, "hole_density_of_states_mass_mₑ": 7.5, "effective_density_of_valence_states_at_300_K_per_cm3": 5.2e+20, "valence_top_at": "Γ", "distance_to_the_next_valence_band_of_its_spin_eV": 0.0, "distance_to_the_valence_top_of_the_other_spin_eV": 0.18}, "structure": {"cell": {"a": 11.614, "b": 9.601, "c": 6.673, "beta": 107.92}, "sites": [["Cu", "2a", 0, 0, 0], ["Cu", "4e", 0.3883, 0.0106, 0.168], ["C", "4e", 0.0337, 0.7261, 0.9005], ["C", "4e", 0.0933, 0.2375, 0.6063], ["C", "4e", 0.1875, 0.1426, 0.6445], ["C", "4e", 0.2867, 0.2257, 0.6522], ["C", "4e", 0.4171, 0.2008, 0.7112], ["O", "4e", 0.0782, 0.6147, 0.8662], ["O", "4e", 0.0918, 0.6567, 0.4378], ["O", "4e", 0.3128, 0.6224, 0.4396], ["O", "4e", 0.3215, 0.5969, 0.9092], ["O", "4e", 0.454, 0.0757, 0.7381], ["O", "4e", 0.4835, 0.1924, 0.2348], ["N", "4e", 0.1345, 0.132, 0.089], ["N", "4e", 0.2518, 0.1392, 0.117], ["H", "4e", 0.1845, 0.0321, 0.6692], ["H", "4e", 0.2284, 0.6422, 0.438], ["H", "4e", 0.2335, 0.5971, 0.8876], ["H", "4e", 0.3488, 0.7151, 0.4424], ["H", "4e", 0.3594, 0.558, 0.049]], "relaxed_in": "r²SCAN+rVV10", "starting_structure": "a measured one from the Crystallography Open Database"}, "ground_state": {"method": "r²SCAN+rVV10", "program": "dft", "energy_above_hull_meV_per_atom": 156, "magnetic_order": "ferrimagnetic", "kind_of_order_is_decided_in_this_method": false}, "notes_on_the_results": {"notes": ["HSE06 puts the valence top at zone-boundary point k = (0.5, 0, 0), so the holes' masses may differ from these.", "The gap of these bands, 1.55 eV, is well under HSE06's, 3.62, but HSE06 can overstate the gaps of such compounds, so either may be the nearer.", "The remaining notes are on the crystal's structure and ground state.", "The magnetic order is undecided, since the lowest states are too close to rank with confidence."], "on_the_method": {"known_error": "We have no test on magnets or on bands as narrow as its electrons' and holes', whose masses depend strongly on the functional, and whose real carriers often hop as small polarons."}}, "run_times": {"this_property": ["r²SCAN+rVV10 single point with band energies, 7 runs (78 atoms, 72 k-points, spin-polarised): from 43 s (bands at 28 k-points) to 4.7 min (bands at 160 k-points) on 16 vCPUs (AMD EPYC), summing to 19 min.", "BoltzTraP2, band interpolation and Boltzmann transport (78 atoms, 22 bands, 161 irreducible k-points): 7 s on 4 vCPUs (AMD EPYC).", "Together these used 5.1 vCPU-hours."]}}